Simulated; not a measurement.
{"formula": "Ni5Si2P3", "space_group": "Pbca", "property": "plasma frequency and Fermi velocity", "method": {"name": "r²SCAN", "program": "The DFT code and BoltzTraP2 26.3.1", "known_error": "In our tests on 28 metals, its plasma frequencies missed the measured ones by 13% in the median and were mostly too high, most of all in the magnets Fe and FeSn, at 1.7 and 2.6 times the measured."}, "notes": ["BoltzTraP2 interpolated the bands from 2058 irreducible k-points. The sums over the Fermi surface are at 300 K, without spin–orbit coupling. The plasma frequency is Drude's, unscreened. All electrons are taken to have one mean free path λ, which isn't calculated. Correlations that make electrons heavier are left out."], "caution": "The crystal's structure or ground state is in some doubt; see the notes after the results.", "values": {"plasma_frequency_eV": 2.52, "rms_fermi_velocity_1e5_m_per_s": 3.18, "resistivity_times_mean_free_path_1e-16_ohm_m2": 26.6, "lowest_plasma_frequency_eV": 1.68, "highest_plasma_frequency_eV": 3.29, "resistivity_times_mean_free_path_along_best_axis_1e-16_ohm_m2": 17.1, "resistivity_times_mean_free_path_along_worst_axis_1e-16_ohm_m2": 57.2}, "structure": {"cell": {"a": 4.889, "b": 33.978, "c": 5.913}, "sites": [["Ni", "8c", 0.0231, 0.1261, 0.301], ["Ni", "8c", -0.0064, 0.0797, 0.6972], ["Ni", "8c", 0.0169, 0.5202, 0.3053], ["Ni", "8c", -0.0046, 0.6738, 0.8011], ["Ni", "8c", 0.0072, 0.2197, 0.28], ["Si", "8c", 0.1877, 0.1255, 0.9297], ["Si", "8c", 0.2308, 0.2271, 0.9113], ["P", "8c", 0.1749, 0.5233, 0.9422], ["P", "8c", 0.3243, 0.0783, 0.4377], ["P", "8c", 0.1765, 0.674, 0.4353]], "relaxed_in": "r²SCAN", "starting_structure": "a measured one from the Crystallography Open Database"}, "ground_state": {"method": "r²SCAN", "program": "dft", "energy_above_hull_meV_per_atom": 32, "magnetic_order": "none"}, "notes_on_the_results": {"notes": ["The plasma frequency is 3.29 eV along a, 2.32 along c and 1.68 along b, with a root mean square of 2.52. On their own k-mesh, these sums have 0.29 states per eV and atom at the Fermi level.", "The resistivity times λ is 17.1 × 10⁻¹⁶ Ω m² along a, 27.4 along c and 57.2 along b, with a harmonic mean of 26.6.", "The remaining notes are on the crystal's structure and ground state.", "The crystal's relaxation moved far from the starting structure."]}, "run_times": {"this_property": ["r²SCAN single point with band energies, 30 runs (80 atoms, 48 k-points): from 43 s (bands at 24 k-points) to 9.0 min (bands at 187 k-points) on 16 vCPUs, summing to 2.8 h.", "BoltzTraP2, band interpolation and Boltzmann transport, 6 runs (80 atoms, 24 bands): from 3 s (24 irreducible k-points) to 39 s (2,058 irreducible k-points) on 4 vCPUs (AMD EPYC), summing to 61 s.", "Together these used 45 vCPU-hours."]}}